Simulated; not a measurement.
{"material": "amorphous SiO₂/largely crystalline HfO₂ with an oxide layer of 75% Nb and 25% Li", "family": "dipole layers between amorphous silica and largely crystalline hafnia", "design": {"dopant": "Li", "codopant": "Nb", "share": 75}, "added_cations_1e14_per_cm2": {"Li": 1.81, "Nb": 5.44}, "method": "Learned potentials made this structure. NEP89 quenched the two films, and PET-MAD relaxed them, and then, with every mass set to 25 u, melted the middle of the stack at 5000 K, held it at 3200 K for 4.5 ps, cooled it to 1400 K in 9 ps and then to 100 K, and relaxed it. r²SCAN at 500 eV (PAW, Γ point, dipole correction) then relaxed it for up to 12 steps, towards 0.12 eV/Å. Atoms tagged 0 stayed where the potentials put them, and those tagged 2 moved as one body. The undoped stacks' and crystalline oxides' values were calculated beforehand in the DFT code, with the same PAW files. A threshold shift is the vacuum step of a blank, which is the same stack with a layer of HfO₂, less this stack's.", "check_against_measurements": "This method missed its check: for six elements, differences between mean shifts were 0.32 V off, where 0.25 was allowed and predicting no change gives 0.44. That supports a large change's direction, and not its size. The other quantities are unchecked. No measured shift was compared for Li. No measured shift was compared for Nb.", "limits": "There is no silicon channel, gate metal or fixed charge, and the layer was put at the interface by hand. The potentials have no explicit long-range electrostatics. PET-MAD's energies favour large dipoles more than r²SCAN's do, so it probably exaggerates differences between layers. The slab's free faces can set its gap. The melt's height is fixed by an assumed volume for each oxide, which the added thickness mostly repeats.", "note": "This is one small glass. Its step scatters from glass to glass by 0.6 to 1.2 V, depending on the layer, so only the mean of many is a prediction. A state's shares are as the DFT code divides it among the atoms, and another division would give other shares.", "zero_of_the_shifts": "The blank only adds HfO₂ to HfO₂, which should shift nothing, yet its vacuum step lies 0.26 ± 0.05 V from that of the stack with no layer, for an unknown cause. So the zero of these shifts is unsure by about that much, and those from the blank were mostly more negative than the measured ones.", "threshold_shift_of_all_cells_V": {"mean": -0.38, "standard_error": 0.066, "cells": 128, "mean_from_the_stack_with_no_layer": -0.116}, "r2SCAN": {"vacuum_step_hafnia_less_silica_eV": -1.352, "slab_gap_eV": 2.484, "highest_filled_state_shares": {"O": 0.92, "Si": 0.05, "Hf": 0.0, "Nb": 0.01, "Li": 0.02}, "lowest_empty_state_shares": {"O": 0.32, "Si": 0.0, "Hf": 0.08, "Nb": 0.6, "Li": 0.0}, "threshold_shift_V": -0.323, "largest_force_left_eV_per_angstrom": 0.104, "dopants": {"Li": {"effective_coordination_number": 2.66, "oxygen_bond_angstrom": 1.894, "share_of_its_oxygens_on_Si": 0.33, "share_of_its_oxygens_on_Hf": 0.67}, "Nb": {"effective_coordination_number": 4.83, "oxygen_bond_angstrom": 1.927, "share_of_its_oxygens_on_Si": 0.19, "share_of_its_oxygens_on_Hf": 0.74}}, "Si_O_Si_bridges": 42, "oxygens_on_one_Si": 12, "O_O_bonds": 0}, "structure_from_the_learned_potentials": {"cell_angstrom": [10.5, 10.5, 29.0], "elements": "O O O Si O O O Si Si Si O O O O Si O O O O O O O O O O Si Si O O O Si Si O Si O O Si O O O Si Si Si O Si O O Si O O O O O O O O Si O Si O O Si Si O Si O Si Si O Si O O O Hf O O Hf O O Hf O O O Hf O O Hf Hf Hf O O Hf Hf O O O Hf Hf O O O O O O O Hf O Hf Hf Hf O O O O O O O Hf O O Hf O O Hf O Hf O O O Hf Hf O Hf O O O O O O O O Hf Hf O O O Nb O O Nb O O Nb Li O O O O O Nb Nb O O Nb O O Li O", "tags": "100111011010110110000010100110101110001000001010011100100010110000110111221221111112122221112211212222122111121212221111221121111111212112222121111111111111111111111111", "positions_angstrom": [[6.262, 9.531, 12.11], [8.244, 7.063, 5.046], [1.873, 1.411, 6.865], [3.547, 3.969, 12.17], [2.083, 4.63, 12.224], [2.227, 6.07, 10.003], [1.326, 9.439, 7.134], [6.347, 6.55, 10.226], [9.623, 2.648, 9.468], [7.905, 9.722, 8.341], [4.622, 5.048, 12.796], [9.821, 8.393, 6.324], [6.082, 8.055, 9.817], [1.188, 1.623, 13.06], [4.308, 3.884, 6.254], [0.445, 10.38, 11.228], [6.283, 3.775, 9.758], [9.495, 9.501, 8.671], [7.973, 9.884, 5.131], [5.726, 4.216, 5.531], [7.394, 2.097, 5.398], [3.8, 10.243, 7.359], [5.588, 1.576, 10.756], [7.485, 3.846, 7.448], [7.644, 6.052, 9.32], [7.238, 3.66, 5.835], [0.405, 1.994, 6.614], [0.112, 2.375, 10.702], [3.838, 2.638, 12.984], [1.698, 5.361, 7.601], [6.015, 9.615, 13.729], [2.68, 9.256, 7.982], [3.83, 3.694, 10.562], [2.018, 10.118, 10.995], [8.179, 2.073, 9.946], [7.784, 0.582, 7.46], [1.443, 4.853, 6.07], [3.001, 4.612, 5.56], [2.846, 1.065, 10.984], [8.394, 4.509, 5.056], [8.338, 4.94, 8.305], [3.43, 1.327, 7.255], [1.965, 6.646, 8.54], [0.536, 7.417, 8.597], [6.024, 9.483, 10.517], [4.382, 4.26, 7.858], [9.421, 4.23, 9.235], [0.031, 8.687, 7.727], [7.431, 8.528, 7.303], [2.186, 9.492, 9.523], [2.679, 9.576, 12.365], [4.617, 10.053, 9.96], [0.649, 3.451, 5.978], [0.347, 5.81, 5.267], [7.282, 10.128, 9.748], [4.195, 2.248, 6.167], [9.213, 5.822, 5.582], [9.158, 5.789, 7.209], [4.2, 1.127, 10.104], [9.852, 1.128, 5.734], [1.786, 7.24, 12.207], [0.099, 1.318, 11.953], [8.248, 0.815, 5.907], [3.086, 7.684, 7.922], [8.273, 8.459, 5.887], [10.147, 2.132, 8.01], [1.361, 5.863, 11.416], [4.781, 4.332, 9.423], [3.798, 1.894, 8.727], [6.845, 2.589, 10.699], [10.321, 5.803, 11.27], [4.971, 5.885, 9.752], [9.249, 1.029, 21.678], [5.326, 9.865, 22.379], [8.098, 6.846, 15.863], [4.052, 2.723, 23.577], [5.525, 6.186, 22.066], [2.852, 2.24, 19.291], [7.181, 10.063, 17.735], [2.114, 7.118, 18.57], [0.782, 5.821, 17.502], [9.454, 7.955, 21.163], [1.069, 7.226, 14.844], [2.945, 7.748, 23.323], [2.448, 5.04, 19.294], [1.157, 4.399, 21.884], [5.419, 2.653, 22.036], [7.879, 0.986, 23.214], [0.488, 6.395, 21.866], [6.232, 9.291, 20.367], [9.211, 1.196, 12.743], [2.82, 0.178, 19.476], [2.705, 4.402, 23.186], [3.506, 9.703, 23.772], [8.843, 3.811, 21.357], [7.256, 6.822, 20.949], [0.087, 2.597, 22.143], [10.142, 6.953, 16.282], [6.124, 8.134, 22.868], [6.974, 5.973, 23.564], [3.911, 4.306, 21.541], [6.439, 4.371, 21.659], [3.983, 7.297, 14.033], [8.839, 9.507, 23.177], [1.251, 8.343, 22.414], [7.704, 8.808, 16.247], [8.976, 7.899, 17.892], [6.55, 0.597, 19.369], [7.918, 8.241, 19.51], [8.1, 7.607, 22.738], [7.998, 2.186, 19.064], [9.248, 2.656, 23.696], [5.679, 5.694, 15.631], [1.574, 2.732, 23.748], [1.675, 6.157, 23.627], [1.229, 0.74, 22.208], [0.747, 10.386, 19.852], [9.771, 1.134, 19.031], [7.186, 10.487, 14.512], [5.561, 5.267, 19.367], [10.336, 9.836, 21.615], [3.979, 7.776, 21.665], [8.673, 10.089, 19.843], [2.969, 0.971, 13.633], [6.263, 0.043, 23.954], [0.762, 9.978, 16.329], [5.68, 2.639, 19.934], [7.882, 2.92, 15.31], [9.579, 9.042, 15.615], [7.717, 1.793, 13.761], [7.47, 4.061, 19.622], [9.665, 4.982, 15.7], [8.011, 4.299, 23.062], [10.068, 0.831, 17.163], [6.542, 0.924, 21.65], [0.686, 6.448, 19.933], [4.068, 3.606, 17.42], [6.773, 2.738, 23.544], [9.404, 6.032, 23.074], [3.929, 0.926, 21.7], [4.13, 6.014, 23.585], [4.022, 3.858, 19.458], [2.804, 1.122, 23.347], [1.968, 9.831, 14.746], [9.229, 4.876, 19.021], [3.783, 6.607, 17.562], [5.531, 6.018, 17.48], [1.03, 3.293, 17.453], [4.666, 10.402, 13.997], [7.869, 4.803, 15.674], [0.24, 2.734, 19.929], [6.527, 6.602, 11.834], [5.771, 6.26, 13.596], [4.898, 8.761, 18.994], [4.702, 0.256, 18.828], [2.996, 8.693, 19.379], [2.245, 0.465, 17.554], [7.06, 2.874, 12.261], [1.104, 8.327, 17.314], [2.337, 8.048, 13.772], [2.623, 2.403, 17.16], [7.296, 5.203, 13.868], [2.715, 1.934, 15.408], [0.54, 4.514, 18.94], [6.36, 8.181, 14.437], [7.11, 4.626, 17.534], [9.544, 6.721, 10.039], [6.352, 7.613, 17.954]]}, "structure_after_r2SCAN": {"cell_angstrom": [10.5, 10.5, 29.0], "elements": "O O O Si O O O Si Si Si O O O O Si O O O O O O O O O O Si Si O O O Si Si O Si O O Si O O O Si Si Si O Si O O Si O O O O O O O O Si O Si O O Si Si O Si O Si Si O Si O O O Hf O O Hf O O Hf O O O Hf O O Hf Hf Hf O O Hf Hf O O O Hf Hf O O O O O O O Hf O Hf Hf Hf O O O O O O O Hf O O Hf O O Hf O Hf O O O Hf Hf O Hf O O O O O O O O Hf Hf O O O Nb O O Nb O O Nb Li O O O O O Nb Nb O O Nb O O Li O", "tags": "100111011010110110000010100110101110001000001010011100100010110000110111221221111112122221112211212222122111121212221111221121111111212112222121111111111111111111111111", "positions_angstrom": [[6.341, 9.562, 12.103], [8.244, 7.063, 5.046], [1.873, 1.411, 6.865], [3.7, 4.015, 12.182], [2.263, 4.722, 12.288], [2.261, 6.06, 9.991], [1.326, 9.439, 7.134], [6.387, 6.591, 10.204], [9.666, 2.669, 9.472], [7.905, 9.722, 8.341], [4.832, 5.034, 12.799], [9.821, 8.393, 6.324], [6.095, 8.09, 9.798], [1.316, 1.683, 13.051], [4.308, 3.884, 6.254], [0.516, 10.43, 11.275], [6.337, 3.804, 9.734], [9.495, 9.501, 8.671], [7.973, 9.884, 5.131], [5.726, 4.216, 5.531], [7.394, 2.097, 5.398], [3.8, 10.243, 7.359], [5.647, 1.6, 10.719], [7.485, 3.846, 7.448], [7.676, 6.078, 9.307], [7.238, 3.66, 5.835], [0.405, 1.994, 6.614], [0.185, 2.414, 10.685], [3.982, 2.661, 12.961], [1.698, 5.361, 7.601], [6.147, 9.648, 13.726], [2.68, 9.256, 7.982], [3.902, 3.72, 10.565], [2.078, 10.162, 10.991], [8.231, 2.084, 9.956], [7.784, 0.582, 7.46], [1.443, 4.853, 6.07], [3.001, 4.612, 5.56], [2.893, 1.116, 10.98], [8.394, 4.509, 5.056], [8.338, 4.94, 8.305], [3.43, 1.327, 7.255], [1.965, 6.646, 8.54], [0.536, 7.417, 8.597], [6.054, 9.508, 10.519], [4.382, 4.26, 7.858], [9.433, 4.252, 9.244], [0.031, 8.687, 7.727], [7.431, 8.528, 7.303], [2.203, 9.523, 9.521], [2.804, 9.617, 12.325], [4.641, 10.075, 9.982], [0.649, 3.451, 5.978], [0.347, 5.81, 5.267], [7.304, 10.155, 9.748], [4.195, 2.248, 6.167], [9.213, 5.822, 5.582], [9.158, 5.789, 7.209], [4.245, 1.156, 10.098], [9.852, 1.128, 5.734], [1.864, 7.32, 12.145], [0.2, 1.391, 11.965], [8.248, 0.815, 5.907], [3.086, 7.684, 7.922], [8.273, 8.459, 5.887], [10.147, 2.132, 8.01], [1.464, 5.883, 11.448], [4.828, 4.358, 9.41], [3.798, 1.894, 8.727], [6.895, 2.62, 10.685], [10.425, 5.744, 11.367], [5.017, 5.911, 9.738], [9.519, 1.155, 21.624], [5.595, 9.992, 22.325], [8.318, 6.93, 15.82], [4.322, 2.849, 23.523], [5.794, 6.312, 22.012], [3.116, 2.345, 19.254], [7.437, 10.169, 17.68], [2.38, 7.225, 18.516], [1.061, 5.894, 17.446], [9.722, 8.086, 21.109], [1.264, 7.262, 14.809], [3.215, 7.875, 23.269], [2.707, 5.158, 19.254], [1.427, 4.525, 21.83], [5.688, 2.779, 21.982], [8.149, 1.112, 23.16], [0.757, 6.521, 21.812], [6.485, 9.416, 20.311], [9.311, 1.321, 12.763], [3.085, 0.287, 19.436], [2.975, 4.528, 23.132], [3.776, 9.83, 23.718], [9.108, 3.929, 21.305], [7.521, 6.945, 20.892], [0.356, 2.723, 22.089], [10.363, 7.022, 16.267], [6.394, 8.26, 22.814], [7.243, 6.1, 23.51], [4.181, 4.432, 21.487], [6.709, 4.498, 21.605], [4.154, 7.354, 13.924], [9.109, 9.633, 23.123], [1.52, 8.47, 22.36], [7.927, 8.903, 16.195], [9.212, 7.99, 17.85], [6.813, 0.726, 19.311], [8.17, 8.369, 19.463], [8.37, 7.734, 22.684], [8.264, 2.314, 19.013], [9.518, 2.782, 23.642], [5.895, 5.736, 15.582], [1.844, 2.858, 23.694], [1.945, 6.284, 23.573], [1.499, 0.866, 22.154], [1.006, 10.508, 19.804], [10.032, 1.256, 18.987], [7.332, 10.522, 14.495], [5.809, 5.39, 19.306], [10.606, 9.962, 21.561], [4.248, 7.902, 21.611], [8.926, 10.216, 19.784], [3.101, 1.007, 13.598], [6.532, 0.169, 23.9], [0.989, 10.06, 16.308], [5.946, 2.764, 19.879], [7.991, 3.01, 15.256], [9.807, 9.132, 15.593], [7.782, 1.859, 13.743], [7.737, 4.181, 19.569], [9.891, 5.036, 15.698], [8.281, 4.426, 23.008], [10.324, 0.937, 17.129], [6.812, 1.051, 21.596], [0.963, 6.583, 19.882], [4.311, 3.694, 17.363], [7.042, 2.865, 23.49], [9.673, 6.158, 23.02], [4.198, 1.053, 21.646], [4.4, 6.14, 23.531], [4.278, 3.964, 19.394], [3.074, 1.248, 23.293], [2.153, 9.859, 14.708], [9.5, 5.014, 18.995], [4.042, 6.694, 17.5], [5.792, 6.133, 17.432], [1.281, 3.362, 17.433], [4.806, 10.445, 14.008], [8.103, 4.896, 15.614], [0.513, 2.85, 19.89], [6.634, 6.663, 11.798], [5.95, 6.298, 13.578], [5.163, 8.903, 18.899], [4.966, 0.379, 18.775], [3.268, 8.801, 19.306], [2.505, 0.543, 17.521], [7.099, 2.919, 12.246], [1.328, 8.404, 17.278], [2.492, 8.088, 13.709], [2.867, 2.482, 17.113], [7.539, 5.314, 13.809], [2.877, 1.981, 15.367], [0.811, 4.627, 18.898], [6.522, 8.215, 14.416], [7.37, 4.75, 17.497], [9.578, 6.584, 10.119], [6.593, 7.744, 17.886]]}, "run_times": ["melt and quench of 2 cells with the learned potential PET-MAD, 64 runs (168 atoms): 2,368 to 6,025 s each on 4 vCPUs (AMD EPYC, Intel Xeon).", "r²SCAN relaxation, 128 runs (168 atoms): 86 to 1,017 s each on 16 vCPUs (AMD EPYC, Intel Xeon).", "HSE06 single point, 4 runs (168 atoms): 381 to 480 s each on 16 vCPUs (AMD EPYC)."]}